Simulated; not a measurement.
{"formula": "Sb2Te", "space_group": "P-3m1", "property": "Seebeck coefficient against doping and temperature", "of": {"carriers": "holes"}, "method": {"name": "Boltzmann equation at a constant relaxation time, on HSE06's bands with spin–orbit coupling, as our own script fitted them to its levels and r²SCAN's", "program": "The DFT code and BoltzTraP2 26.3.1", "known_error": "In our tests on five undoped semimetals at 300 K, it had the wrong sign in two, and missed the measured coefficients by 8 to 79 μV/K, while it gave another, Fe₂VAl, a false gap of about 1 eV. In our tests on 16 doped crystals with gaps under 1 eV in r²SCAN, it missed 66 measured coefficients by 20 μV/K in the median, and nine in ten by under 70."}, "notes": ["BoltzTraP2 interpolated the bands from 632 k-points that symmetry leaves distinct, and misses further points near the edges by about 24 meV.", "Each mass is that of one parabolic band with as many holes and the same conductivity or Seebeck coefficient. Those are of the holes alone, and count the undoped crystal's own among them.", "The values without an axis are for grains of all orientations side by side.", "While one sign of carrier conducts, the coefficient depends on how the relaxation time changes with energy, and not on its length. The second set of values has scattering in proportion to the density of states, which in doped crystals missed measurements by more, nearly always falling short, and sometimes had the wrong sign.", "Doping only moves the Fermi level in the static crystal's bands, which is crude at 10²¹ per cm³. Phonon drag and polarons are left out, and whether the crystal can be so doped or so heated isn't calculated."], "caution": "Some of these results are doubtful; see the notes after them.", "values": {"seebeck_coefficient_microvolt_per_K": null}, "structure": {"cell": {"a": 4.31, "c": 17.788}, "sites": [["Sb", "2c", 0, 0, 0.3489], ["Sb", "2d", "1/3", "2/3", 0.11], ["Sb", "2d", "1/3", "2/3", 0.4344], ["Te", "1a", 0, 0, 0], ["Te", "2d", "1/3", "2/3", 0.7948]], "relaxed_in": "r²SCAN+rVV10", "starting_structure": "a calculated one from the Materials Project"}, "ground_state": {"method": "r²SCAN+rVV10", "program": "dft", "energy_above_hull_meV_per_atom": 5, "magnetic_order": "none"}, "notes_on_the_results": {"notes": ["The interpolation misses further points near the edges by about 24 meV, which is more than our check allows. So the figures are only a guide, and aren't counted as this crystal's values.", "The bands are r²SCAN's, corrected by a fit to HSE06's own levels at 46 k-points. Near the edges the fit misses a point that is left out of it by about 17 meV, on average.", "The bands have a gap of 0.05 eV, against a gap of 0.02 eV in r²SCAN with spin–orbit coupling. A narrow gap or an overlap can change much with the method, and these results with it. HSE06 was made self-consistent on a thin k-mesh, which can widen a narrow gap by about 0.05 eV.", "Within 0.3 eV of their top, the valence bands have maxima at a point near k = (0.14, 0, 0.08) (6 valleys) and at a point near k = (0.06, 0.06, 0) (6 valleys, 0.11 eV lower). Here k is in the reciprocal axes of the conventional cell. Near the conduction band's bottom the fit misses one of HSE06's own levels by 55 meV. Valleys with a barrier of under 15 meV between them count as one.", "If the real crystal has a gap, even HSE06 may leave it too narrow or closed, since the structure was relaxed without one, which can move the bonds that set it.", "The undoped crystal's own electrons and holes change the coefficient by 10 μV/K or more up to 10¹⁹ per cm³ at 300 K, up to 10²⁰ at 600 K and up to 10²⁰ at 900 K, and the second set's often at heavier doping and lower temperature too. Those values, of which some even have their sign reversed, hang on the gap, and on giving electrons and holes the same relaxation time.", "The undoped values hang on the gap, and the coefficient above all on the assumption that electrons and holes have the same relaxation time. At 900 K the two sets disagree even in its sign, so the bands alone don't settle it.", "The highest power factor is sought among the dopings of 10¹⁷ to 10²¹ per cm³ that give the coefficient the carriers' own sign, and leave the Fermi level within 0.5 eV of the gap. At 900 K its coefficient is under 100 μV/K in size, so the carriers' own conduction of heat would leave a poor thermoelectric.", "The remaining notes are on the crystal's structure and ground state.", "The ground state's bands, in r²SCAN+rVV10, touch or overlap only slightly, and that functional can close a real gap."]}, "run_times": {"this_property": ["r²SCAN single point, 2 runs (9 atoms): 5 s (36 k-points) and 13 s (225 k-points) on 4 vCPUs (AMD EPYC).", "r²SCAN single point with band energies, 3 runs (9 atoms, 98 k-points): from 16 s (bands at 35 k-points) to 24 s (bands at 64 k-points) on 4 vCPUs (AMD EPYC), summing to 64 s.", "r²SCAN single point with band energies (9 atoms, 98 k-points, bands at 311 k-points): 36 s on 16 vCPUs (AMD EPYC).", "r²SCAN+SOC single point with band energies, 12 runs (9 atoms, 98 k-points): from 37 s (bands at 8 k-points) to 3.2 min (bands at 85 k-points) on 16 vCPUs (AMD EPYC), summing to 24 min.", "Gaussian-process model of a hybrid's correction to the bands, 4 runs: 2 to 3 s each on 4 vCPUs (AMD EPYC), summing to 11 s.", "HSE06+SOC single point with band energies, 3 runs (9 atoms, 16 k-points, light settings): from 12 min to 17 min (both of those: bands at 12 k-points) on 16 vCPUs, summing to 45 min.", "BoltzTraP2, band interpolation and Boltzmann transport (9 atoms, 11 bands, 632 irreducible k-points): 28 s on 4 vCPUs (AMD EPYC).", "BoltzTraP2, band interpolation and search for valleys (9 atoms, 11 bands, 632 irreducible k-points): 23 s on 4 vCPUs (AMD EPYC).", "Together these used 19 vCPU-hours."]}}